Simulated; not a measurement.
{"formula": "Rb2TlMo3F12", "space_group": "C2/m", "property": "orbital make-up of the electronic states", "method": {"name": "r²SCAN+U (U = 2.7 eV on Mo), with Löwdin's projections of the states", "program": "our DFT code", "known_error": "In our tests on eleven compounds of Cr to Ni, VASP's U, which acts on other orbitals than our DFT code's, gave the d states 1 to 9 points more of the valence edge, in one made the lowest empty state another band's, and moved the d states' centre up by up to 0.4 eV and the anion's p down by up to 0.6 in the five where those were compared, while another choice of orbitals often changes a share by 10 to 60% of itself."}, "notes": ["Our DFT code projects the states on free atoms' orbitals, made orthogonal by Löwdin's method, and our own script averages over energy, so counts and shares are approximate.", "A shell's centre is the mean energy of the middle 80% of its filled states, over all its element's atoms, and its marks are the means around their 10% and 90% points. Its count includes its share of the bonds, so a formally empty shell has one too.", "What a shell has below the lowest energy that is counted, as in the 2s bands of N, O and F, is left out, so its count can be short.", "Energies are from the valence-band top, and states are counted down to −12 eV, or −17 for Rb 4p and Tl 6s. A shell may have gaps between its marks, so its centre is a mean and needn't be a level. Weight in a distant band can pull a mark far out, and the centre too.", "The U lowers the filled states of the shell that it acts on and raises the empty ones, so these figures depend on its size.", "The shares of the highest filled and the lowest empty state are means over any states that are degenerate with them. Those within 0.3 eV can differ, since a flatter band nearby can outweigh that state.", "The rest of the states lies in shells that aren't named, such as most elements' outer s, or in no orbital, as between the atoms. Most metals' empty p shells aren't projected on, so their neighbours' counts and shares take in part of that weight.", "These states are calculated without spin–orbit coupling, which would split Rb 4p and Tl 6p.", "The remaining notes are on the crystal's structure and ground state.", "The gap in r²SCAN+U may be too narrow, but a U on Mo or W can also open a gap in a crystal that is really a metal.", "r²SCAN+U can choose the wrong magnetic order, or give one to a crystal that really has none."], "caution": "The crystal's structure or ground state is in some doubt; see the notes after the results.", "structure": {"cell": {"a": 13.451, "b": 7.754, "c": 7.516, "beta": 120.04}, "sites": [["Rb", "4i", 0.3387, 0, 0.0933], ["Tl", "2a", 0, 0, 0], ["Mo", "2c", 0, 0, 0.5], ["Mo", "4f", 0.25, 0.25, 0.5], ["F", "4i", 0.1235, 0, 0.7977], ["F", "4i", 0.3126, 0, 0.5763], ["F", "8j", 0.0822, 0.1897, 0.424], ["F", "8j", 0.2011, 0.2141, 0.1987]], "relaxed_in": "r²SCAN+U (U = 2.7 eV on Mo)", "starting_structure": "a calculated one from the Alexandria database"}, "values": {"filled_shells": {"Rb 4p": {"electrons_per_atom": 6.0, "centre_eV": -9.71, "lower_mark_eV": -9.8, "upper_mark_eV": -9.6}, "Tl 6s": {"electrons_per_atom": 1.9, "centre_eV": -3.08, "lower_mark_eV": -5.9, "upper_mark_eV": -1.7}, "Tl 6p": {"electrons_per_atom": 0.4, "centre_eV": -4.38, "lower_mark_eV": -6.2, "upper_mark_eV": -1.9}, "Mo 4d": {"electrons_per_atom": 3.8, "centre_eV": -2.8, "lower_mark_eV": -6.6, "upper_mark_eV": -0.3}, "F 2p": {"electrons_per_atom": 5.6, "centre_eV": -4.57, "lower_mark_eV": -6.4, "upper_mark_eV": -3.0}}, "shares_within_0.3_eV_of_the_valence_band_top_percent": {"Mo 4d": 63, "F 2p": 34, "the rest": 3}, "shares_within_0.3_eV_of_the_conduction_band_bottom_percent": {"Mo 4d": 74, "Tl 6p": 6, "F 2p": 6, "the rest": 14}, "shares_of_the_highest_filled_state_percent": {"Mo 4d": 62, "F 2p": 34, "the rest": 4}, "shares_of_the_lowest_empty_state_percent": {"Mo 4d": 89, "Tl 6p": 2, "F 2p": 2, "the rest": 7}, "other_spins_edge_below_the_valence_band_top_eV": 0.21, "other_spins_edge_above_the_conduction_band_bottom_eV": 0.01, "top_and_bottom_have_opposite_spins": true}, "ground_state": {"method": "r²SCAN+U", "program": "our DFT code", "energy_above_hull_meV_per_atom": 16, "magnetic_order": "ferrimagnetic"}, "notes_on_the_results": {"notes": ["The highest energy at which Rb 4p holds most of the states is −9.61 eV, and the next band begins 2.15 eV above that.", "The remaining notes are on the crystal's structure and ground state.", "The crystal's relaxation began in space group R-3m with 18 atoms in the primitive cell, and didn't keep that symmetry.", "In rougher runs, whose k-points may differ, another magnetic order lies only 0.2 meV per Mo above the one that is given, and has a gap in r²SCAN+U that is about 0.3 eV wider."]}, "run_times": {"this_property": ["Our DFT code, r²SCAN+U single point with density of states (18 atoms, 100 k-points, 900-point k-mesh for the density of states, spin-polarised): 2.5 min on 16 vCPUs (Intel Xeon)."]}}